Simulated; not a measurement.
{"formula": "CaCuScTeS2", "space_group": "Cmcm", "property": "refractive index and optical absorption", "method": {"name": "r²SCAN by independent particles, moved to HSE06's gap, without excitons, local fields, phonons or spin–orbit coupling", "program": "dft", "known_error": "In our tests on 54 crystals with direct gaps over 1.2 eV, it missed the refractive index measured below the gap by 3% on average, while Abbe numbers were about a quarter too high, and absorption near the edge was often only half the measured."}, "notes": ["The onsets share the error of HSE06's gap. In our tests on 80 compounds of Cu or Ag, HSE06 missed the measured gap by 0.35 eV on average, and was usually too narrow.", "Coordinates of k are in the reciprocal axes of the conventional cell.", "The remaining notes are on the crystal's structure and ground state.", "r²SCAN puts Cu's and Ag's filled d levels too high, so such a compound's gap is typically 0.6 to 1.1 eV too narrow, and can close."], "caution": "Some of these results are doubtful; see the notes after them.", "structure": {"cell": {"a": 3.835, "b": 13.493, "c": 10.493}, "sites": [["Ca", "4c", 0, 0.2046, 0.25], ["Cu", "4c", 0, 0.5184, 0.25], ["Sc", "4a", 0, 0, 0], ["Te", "4c", 0, 0.892, 0.25], ["S", "8f", 0, 0.3813, 0.5752]], "relaxed_in": "r²SCAN", "starting_structure": "a calculated one from the Open Quantum Materials Database"}, "values": {"refractive_index_at_long_wavelengths": 2.76, "electronic_permittivity": 7.63, "refractive_index_at_589_nm": 3.23, "refractive_index_at_589_nm_by_polarisation": {"along a": 3.12, "along b": 2.96, "along c": 3.59}, "birefringence_at_long_wavelengths": 0.215, "birefringence_at_589_nm": 0.637, "abbe_number": null, "onset_of_direct_absorption_at_1_per_μm_eV": 2.0, "onset_above_band_gap_eV": 1.16, "onset_of_direct_absorption_at_10_per_μm_eV": 2.47, "direct_absorption_at_589_nm_per_μm": 3.5, "efficiency_of_an_ideal_solar_cell_0.5_μm_thick_by_direct_absorption_percent": 16.3}, "ground_state": {"method": "r²SCAN", "program": "dft", "energy_above_hull_meV_per_atom": 92, "magnetic_order": "none"}, "notes_on_the_results": {"notes": ["Every transition is moved up by 0.49 eV, which makes the least direct gap 0.84 eV, as in HSE06. That is also its band gap.", "The transition across r²SCAN's least direct gap, at the zone-boundary point k = (0, 1, 0), is forbidden or nearly so: its Kane energy 2|p|²/m is under 0.01 eV. The first transition at that point whose mean Kane energy is 1 eV or more lies 1.67 eV higher.", "Direct absorption that is under 1 per μm, but can still matter in a thick piece, begins at the least direct gap of 0.84 eV.", "Some polarisation reaches 1 per μm at 0.96 eV, and at 2.08 eV all of them do, a spread of 1.12 eV. By axis, it is first reached at 0.96 eV along a, 1.82 eV along b and 1.99 eV along c. In between, the strongest absorption falls back to 0.93 per μm, at 1.80 eV.", "Up to 8 eV, the mean ε₂, smoothed by 0.1 eV, has 5 peaks, of which the lowest in energy and the most prominent are 0.37 at 1.1 eV, 8.9 at 3.4 eV, 8.7 at 5.4 eV and 8.1 at 6.2 eV.", "Light of 589 nm lies above the direct gap, so the index there is the real part of a complex one, which we haven't tested and which can change fast with the wavelength. The mean index rises by 0.7728 from 656 to 486 nm, for an Abbe number of 2.9, which doesn't count, since the crystal absorbs at or near those wavelengths.", "Sunlight (AM1.5G) offers 52.6 mA/cm² above the band gap of 0.84 eV, of which a film 500 nm thick on a mirror, with no reflection at its front, absorbs 32.9. With only the radiative loss of a perfect absorber with that gap, a film's efficiency would be 16.3%. That is as uncertain as the absorption near the edge.", "The shift exceeds the gap that it corrects, so the strength of the absorption near the edge is uncertain. If p, d or f levels of Te form a band edge, spin–orbit coupling mixes them, which can brighten a weak or forbidden transition, though not one that parity forbids, and can shrink the spread between polarisations.", "Spin–orbit coupling, which is left out, narrows the least direct gap by 0.06 eV, and may move the onsets by as much."]}, "run_times": {"this_property": ["HSE06 single point with band energies (12 atoms, 81 k-points, bands at 5 k-points): 32 s on 16 vCPUs (AMD EPYC).", "HSE06 single point (12 atoms, 81 k-points): 26 s on 16 vCPUs (AMD EPYC).", "r²SCAN single point with independent-particle optics (12 atoms, 144 k-points, 139 bands, k·p interpolation between the k-points): 93 s on 4 vCPUs (AMD EPYC).", "r²SCAN single point with independent-particle optics (12 atoms, 144 k-points, 1 k-point for the optics, 36 empty bands): 26 s on 4 vCPUs (AMD EPYC).", "Together these used 23 vCPU-minutes."]}}